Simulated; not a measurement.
{"formula": "CaAg0.5Pt0.5Sb", "space_group": "Pnma", "property": "random alloy", "of": {"alloy": "CaAg1-xPtxSb", "x": 0.5}, "method": {"name": "r²SCAN on a special quasirandom cell of 60 atoms, at 0 K and without the entropy of mixing", "program": "The DFT code, and icet 4.0 for the arrangement", "known_error": "We have no test on such alloys, and in our tests on eight alloys of two metals, the mixing energy missed the measured or fitted one by 17 meV per atom on average, and by 48 in Cu–Au."}, "notes": ["Ag and Pt differ by an odd number of valence electrons. The cell has no spin and no defect to compensate that, where a real alloy may trap or compensate its carriers.", "The formation energy is relative to fcc Ca, fcc Ag, fcc Pt and rhombohedral Sb."], "structure": {"cell": {"a": 7.544, "b": 4.663, "c": 8.061}, "sites": [["Ca", "4c", -0.0011, 0.25, 0.2051], [{"Ag": 0.5, "Pt": 0.5}, "4c", 0.1873, 0.25, 0.5809], ["Sb", "4c", 0.2935, 0.25, 0.9062]], "relaxed_in": "r²SCAN", "starting_structure": "one between the relaxed CaAgSb and CaPtSb, both begun in the structure of CaAgSb, which is a measured one from the Crystallography Open Database"}, "values": {"mixing_energy_meV_per_atom": 44.1, "interaction_parameter_eV_per_shared_site": 0.529, "formation_energy_eV_per_atom": -0.9, "density_g_per_cm3": 7.34, "volume_Å3_per_atom": 23.63, "volume_above_vegards_law_percent": 0.0}, "ground_state": {"method": "r²SCAN", "program": "dft", "energy_above_hull_meV_per_atom": 48}, "notes_on_the_results": {"notes": ["The cell has no gap in r²SCAN, so HSE06 wasn't run.", "CaPtSb keeps this space group, but differs much from CaAgSb in its atoms' places or its cell's shape, and the mixing energy and Vegard's law are taken from that form.", "Among measured and predicted phases the hull is of CaPtSb (Pnma) and CaAgSb (P-62m), and lies 4 meV per atom below those end members.", "The mixing energy takes the end members on the cell's own k-points, and would be 44.0 meV per atom with them on their usual meshes. In our tests on small cells of metals, the k-points left errors of up to 4 meV per atom in the mixing energy.", "Neither end member was found to have moments, and the cell was calculated without spin. Another cell, which was started with parallel spins on Pt, gave a mixing energy of 44.1 meV per atom, at x = 0.5.", "The structure is the supercell's average, in CaAgSb's symmetry, and the atoms lie up to 0.38 Å from its sites. A learned potential took the relaxation's first steps, and DFT finished it.", "The CaAgSb on the hull lies 7 meV per atom below a measured form, which is in space group Pnma (COD 1509165)."]}, "run_times": {"this_property": ["r²SCAN single point, 6 runs (12 atoms): from 8 s (54 k-points, light settings) to 20 s (192 k-points) on 4 vCPUs (AMD EPYC), summing to 88 s.", "r²SCAN relaxation (12 atoms, 60 k-points, 7 steps): 27 s on 4 vCPUs (AMD EPYC).", "r²SCAN single point with band energies (12 atoms, 90 k-points, bands at 112 k-points): 14 s on 16 vCPUs (AMD EPYC).", "r²SCAN single point with band energies, 3 runs (12 atoms, 90 k-points): from 14 s (bands at 7 k-points) to 17 s (bands at 15 k-points) on 4 vCPUs (AMD EPYC), summing to 47 s.", "r²SCAN+SOC single point with band energies (12 atoms, 54 k-points, bands at 15 k-points): 18 s on 16 vCPUs (AMD EPYC).", "The learned potential PET-MAD, first guess at the structure, which DFT may not use (12 atoms): 14 s on 4 vCPUs (AMD EPYC).", "r²SCAN single point, 6 runs (12 atoms): from 15 s (45 k-points, spin-polarised) to 38 s (320 k-points) on 4 vCPUs (AMD EPYC), summing to 2.5 min.", "r²SCAN single point, 4 runs: from 30 s (12 atoms, 360 k-points) to 3.6 min (60 atoms, 72 k-points) on 16 vCPUs (AMD EPYC), summing to 7.9 min.", "r²SCAN relaxation, 4 runs: from 13 s (12 atoms, 144 k-points, 5 steps) to 11 min (60 atoms, 36 k-points, spin-polarised, 6 steps) on 16 vCPUs (AMD EPYC), summing to 27 min.", "r²SCAN relaxation (12 atoms, 54 k-points, 7 steps): 30 s on 4 vCPUs (AMD EPYC).", "r²SCAN single point with band energies (12 atoms, 168 k-points, bands at 174 k-points): 20 s on 16 vCPUs (AMD EPYC).", "The learned potential PET-OMat, relaxations of the shaken end members, with the choice of their supercell (60 atoms): 21 s on 4 vCPUs (AMD EPYC).", "icet and the learned potential PET-OMat, search for a special quasirandom structure, and its relaxation to start DFT from (60 atoms): 39 s on 4 vCPUs (AMD EPYC).", "Together these used 10 vCPU-hours.", "Of these, the runs added for a random alloy's supercell (methods run: r²SCAN, a learned potential) used 9.9 vCPU-hours.", "A calculation may also rest on runs that weren't added for it.", "Its runs, timed or not, include those on its pure end members."]}}